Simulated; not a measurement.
{"step": "CH* → C* + H*", "face": "Al₃Sc(111)", "about": "Part of a network of reactions for the thermal atomic layer deposition of Al3Sc on itself. The slab was cut from the crystal at rev-vdW-DF2's lattice (a = 4.094 Å), and is 7.3 Å thick, with its lowest 50% of atoms held and Al and Sc outermost. In rev-vdW-DF2 it had the lowest surface energy of 9 endings of 5 low-index faces that aren't polar, each in its smallest cell, at chemical potentials midway between those of the film's equilibria with its two neighbouring solids. In rev-vdW-DF2's tests of this slab with Cl, CO and an adatom, a finer k-mesh than the energies' moved an energy of adsorption by up to 0.03 eV (2.3%), a wider cell (where the site was the same) by 0.04 eV (2.8%), and more held layers by 0.11 eV (7.6%), where the percentages are of those energies' mean size.", "method": "Plane-wave PAW DFT in our DFT code. rev-vdW-DF2 made the structures and vibrations, from starts that learned potentials proposed, and r²SCAN+rVV10, optB88-vdW and RPBE are single points on those structures. optB88-vdW is close kin to rev-vdW-DF2, so their agreement shows little, and RPBE has no dispersion, so it binds large fragments too weakly. A star marks what is adsorbed. Each fragment is alone in its cell on a clean face, where a film that grows is crowded and rough. Energies are electronic, with no zero-point energy unless they say so. The slab is Al48Sc16, with its lowest 32 atoms held, in a cell of 1.16 nm² by 22.5 Å, with a dipole correction. Its k-mesh is 2×2 shifted for structures and 3×3 shifted for energies, which are extrapolated from a Gaussian smearing of 0.2 eV. Each energy had a search for lower electronic states. rev-vdW-DF2's also tested for a magnet, and the other methods have spin only where it found one. Wavenumbers are with the slab held still, so by the reduced mass the stretch of a bond to one of its atoms is too low, by up to about half where that atom is much the lighter. Reactants and products are each at their lowest found, and apart, from runs that aren't among those timed here. Atoms count as bonded within 1.22 times the sum of their covalent radii plus 0.1 Å, and hollows of different stacking aren't told apart.", "search": "The learned potential PET-MAD began 18 scans and 40 guesses with the bonds half made, and refined the lowest, which it also tried at 24 other places. Another learned potential climbed from 32 copies of the lowest tops. DFT tried 3 of the lowest paths, and a lower one may exist. Moves between sites and conformers are taken to be faster than the step. One calculator jumped between all these structures, which is the likely cause of any warning on its trajectory's energy.", "known_errors": ["Against 15 barriers of small molecules on Ru, Rh, Ir and NiAl, derived from measurements (three are those of functionals that match molecular beams, one of them RPBE), the mean absolute error was 0.41 eV (46% of the mean size) in rev-vdW-DF2, 0.50 (55%) in r²SCAN+rVV10, 0.35 (39%) in optB88-vdW and 0.16 (18%) in RPBE. On average rev-vdW-DF2 put the 7 from the gas 0.56 eV (77%) too low, the 5 splittings on the surface 0.29 eV (31%) too low and the 3 recombinations 0.28 eV (22%) too high. In rev-vdW-DF2, 29 differences between them of over 0.2 eV (0.87 on average) were 58% off, and 86% had the right sign. So rev-vdW-DF2 missed our pass mark (0.2 eV and 25%, with differences under 50% off and 85% right in sign). RPBE met it. Trends between faces are barely tested. No measured case had a halogen, a precursor or a large ligand, or was on Mo or a silicide.", "A random 162 steps were searched again on PET-MAD alone, about three times as hard and from another seed. In rev-vdW-DF2 its top was over 0.1 eV lower (about 14% of a typical barrier) in 24, and that much higher in 11. Only 10 of the lower ones were converged saddles that lead to the products, and those were at most 0.5 eV lower.", "As a test of the program alone, VASP made r²SCAN+rVV10 single points on the same structures for 1099 steps of smaller fragments without spin. Its barriers differed from our DFT code's by a mean 0.004 eV (0.6% of their mean size), and by at most 0.03."], "outcome": "The top is a saddle that was converged on DFT's forces, with a negative curvature along its mode. DFT relaxations from its two sides gave the structures before and after it. Those could stop at 0.05 eV/Å, so either may be a shelf and no true minimum.", "top_above_the_reactants_eV": {"rev-vdW-DF2": 1.44, "r²SCAN+rVV10": 1.56, "optB88-vdW": 1.45, "RPBE": 1.54, "range": "0.12 eV, 8% of their mean size (0.12 eV without RPBE)"}, "reaction_energy_eV": {"rev-vdW-DF2": -0.41, "r²SCAN+rVV10": -0.31, "optB88-vdW": -0.4, "RPBE": -0.2, "range": "0.21 eV, 64% of their mean size (0.10 eV without RPBE)", "signs": "agree"}, "rates": {"about": "By transition-state theory, at kT/h over the highest in free energy of the top and the two sides, with no tunnelling, diffusion or count of equivalent paths. Where two fragments meet, a constant is per site, and is to be multiplied by both coverages. The adsorbate's atoms vibrate harmonically on a rigid slab, with imaginary modes and those under 50 cm⁻¹ raised to that, which understates the entropy of what is loosely bound.", "°C": [200, 300, 400], "forward": {"rev-vdW-DF2_zero_point_change_to_the_top_eV": -0.15, "rev-vdW-DF2_prefactor_over_the_top_at_300_°C_per_s": "1.1e+13", "log10_rate_constant_per_s": {"rev-vdW-DF2": [-0.8, 1.7, 3.4], "r²SCAN+rVV10": [-2.1, 0.6, 2.5], "optB88-vdW": [-0.9, 1.5, 3.3], "RPBE": [-1.9, 0.7, 2.6], "range": [1.3, 1.1, 0.9], "range_without_RPBE": [1.3, 1.1, 0.9]}}, "backward": {"rev-vdW-DF2_zero_point_change_to_the_top_eV": -0.07, "rev-vdW-DF2_prefactor_over_the_top_at_300_°C_per_s": "2.0e+13", "log10_rate_constant_per_s": {"rev-vdW-DF2": [-5.7, -2.3, 0.0], "r²SCAN+rVV10": [-5.9, -2.5, -0.1], "optB88-vdW": [-5.8, -2.4, 0.0], "RPBE": [-4.6, -1.4, 0.9], "range": [1.3, 1.1, 1.0], "range_without_RPBE": [0.2, 0.2, 0.1]}}}, "in_rev-vdW-DF2": {"apart": {"CH*": "C to 3 Al and 1 Sc", "C*": "C to 4 Al and 2 Sc", "H*": "H to 2 Al and 1 Sc"}, "along_the_path": {"before": {"eV_against_the_top_on_the_structures_mesh": -1.43, "parting_C1–H2_Å": 1.11, "bonded": "C to 3 Al and 1 Sc"}, "top": {"eV_against_the_top_on_the_structures_mesh": 0.0, "parting_C1–H2_Å": 1.66, "bonded": "C to 3 Al and 2 Sc; H to 1 Al"}, "after": {"eV_against_the_top_on_the_structures_mesh": -1.08, "parting_C1–H2_Å": 3.05, "bonded": "C to 3 Al and 2 Sc; H to 1 Al and 1 Sc"}}, "at_the_top": {"bonds_to_the_slab_Å": {"C1–Al(s)": [1.94, 1.95, 2.19], "C1–Sc(s)": [2.39, 2.7], "H2–Al(s)": [1.78]}, "bader_charge_e": -2.68, "bader_charges_e": {"C1": -2.23, "H2": -0.45}, "work_function_eV": {"clean": 4.43, "with_it": 4.35}, "d_band_centre_of_the_bonded_atoms_when_clean_eV": 1.94, "largest_move_of_a_slab_atom_Å": 0.57, "wavenumbers_cm-1": "1221i 270 314 582 690 1166", "structure_Å": "C1 0.00 0.00 -0.02; H2 0.53 1.27 0.90; Sc(s) 0.37 0.11 -2.38; Sc(s) -2.28 -1.44 -0.17; Al(s) 0.57 -1.86 0.01; Al(s) -1.47 1.24 -0.26; Al(s) 1.99 0.92 -0.07"}}, "doubts": ["Some of these results are doubtful; see the notes after them."], "notes_on_the_results": {"doubts": ["C* has an atom of C sunk below the slab's outer ones, and lies 0.60 eV in rev-vdW-DF2 under its lowest pose without that. Sites under a face weren't sought, so another face's or fragment's may have been missed."]}, "run_times": ["a search for a fragment's poses with the learned potential PET-MAD (66 atoms): 103 s on 16 vCPUs (AMD EPYC).", "a search for a step's saddles with the learned potential PET-MAD (66 atoms): 547 s on 16 vCPUs (AMD EPYC).", "rev-vdW-DF2 search for a saddle and its ends in our DFT code, with the learned potential PET-MAD choosing the steps, 2 runs (66 atoms): 258 to 567 s each on 16 vCPUs (AMD EPYC).", "rev-vdW-DF2 relaxation of a slab in our DFT code (64 atoms): 17 s on 16 vCPUs (AMD EPYC).", "rev-vdW-DF2 single point on a slab in our DFT code, with a search for lower electronic states, 3 runs (64 to 66 atoms): 12 to 211 s each on 16 vCPUs (AMD EPYC).", "r²SCAN+rVV10 single point on a slab in our DFT code, with a search for lower electronic states, 2 runs (64 to 66 atoms): 69 to 88 s each on 16 vCPUs (AMD EPYC).", "optB88-vdW single point on a slab in our DFT code, with a search for lower electronic states, 2 runs (64 to 66 atoms): 25 to 29 s each on 16 vCPUs (AMD EPYC).", "RPBE single point on a slab in our DFT code, with a search for lower electronic states, 2 runs (64 to 66 atoms): 25 to 28 s each on 16 vCPUs (AMD EPYC).", "searches for saddles and their ends with a learned potential, and not DFT (66 atoms): 20 s on one shared H100.", "rev-vdW-DF2 force constants of an adsorbate by finite differences in our DFT code (66 atoms): 120 s on 16 vCPUs (AMD EPYC)."]}